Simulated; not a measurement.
{"film": "amorphous In–Zn oxide (In:Zn = 1:1)", "defect": "one added O", "method": "Plane-wave PAW DFT in our DFT code, at the one k-point (¼, ¼, ¼) and at the film's own fixed lattice. r²SCAN found the structures, with the middle of a smooth cutoff at 330 eV in the searches and then at 540 eV. HSE06, DD-PBE0 and HISS are single points at those structures, at 510 eV. DD-PBE0 has 1/ε∞ = 0.248 of exact exchange, by the film's calculated ε∞, and HISS is a double range-separated hybrid. An even number of electrons was relaxed without spin, and then tested for a lower magnetic state in r²SCAN, but in the hybrids only at a peroxide's saddles with a narrow gap. \"HSE06, relaxed\" is no single point, but has each structure converged again in HSE06. At each charge DFT relaxed starting structures about the site. Where a first round of those gave a form of the wanted sort, with an even number of electrons, a learned potential proposed more. The lowest form of that sort was taken, which needn't be the lowest in the cell. Where hops were searched, it then settled, step by step, into any lower minimum that it reaches with its charge kept, either over less than 0.2 eV or, if that minimum is no hop away, by a way no higher than its lowest hop. The film wasn't annealed about it. At −2 the added O is an oxide ion like the rest, and is taken to be the one that is left over when all O are matched to the perfect film's sites by the least movement. At 0 two O are bonded, as a peroxide. The first starts lay within about 3.5 Å of the chosen O, and were followed wherever they relaxed to. The charge −1, which has one hole within 4.2 Å of the added O, was searched from their forms. A single hole counts as trapped if two atoms have at least 0.45 of its spin in r²SCAN, by Hirshfeld's moments. r²SCAN tends to spread a hole, and to distort the film too little about it. It may find none where a hybrid would, and the hybrids' single points may bind one too weakly. That, or a missed form, would make the correlation energy U too low. So a hole was also relaxed in HSE06 directly, with the metals pushed back from one O near the defect, and the spin set there. It began from r²SCAN's lowest minimum, or from the form with no hole, and r²SCAN's starts may include its result. In \"HSE06, relaxed\", levels and comparisons between sites take the lower of the two forms, unless that hole went over 4.2 Å away. Where it's over 0.1 eV the lower, those comparisons leave out the other methods' values that involve this charge, as a film's means always do. They leave out those values in every method where HSE06's hole didn't stay at the defect, and r²SCAN's lies over 0.2 eV above one that spread or went elsewhere. A formation energy has the Fermi level at the same method's conduction edge, counts O from ½O₂ at rest, and has Kumagai and Oba's correction for a charge's images. A level (q/q′) is the Fermi level at which those charges' lowest forms tie. Unless they say otherwise, levels are counted from the same method's conduction edge in the perfect cell, with its atoms at rest, so a positive one is in the band. The valence edge is that cell's highest filled level, and a level under it means that the holes would rather be in the band. Two charges' forms may lie at different places, and what is calculated from both then includes the energy of that move. A site that has no such form, as one that traps nothing, has no value. Two sites that lead to one form count once. Each quantity is over the sites that have it in all the methods shown, if there are at least four, and a method that lacks over a fifth of its sites isn't shown. Any groups are by the metals about the defect's anion, or for a level or a filling about the O that was taken out.", "film's_making": "The film is modelled by 7 cubic, periodic and stoichiometric cells of 162 atoms, with no surface and no hydrogen of their own. A learned potential cooled each from a melt, at 10 K/ps from 1,900 to 700 K, at no pressure. 5 more of this film's cells were dropped for beginning to crystallise. r²SCAN relaxed the cells to zero pressure, though a cube keeps a shear stress of about 1 GPa, and aged them: it put a vacancy (neutral, and +2) or a proton at each O, or a hydride beside each metal atom, relaxed, undid that and relaxed again, and kept any form that was over 0.04 eV lower with no O–O or metal–metal bond. A wider search can still find lower ones. A sputtered or ALD film isn't made so, and its structure may differ.", "known_errors": {"levels": "At 30 sites of ten such defects in three compositions, r²SCAN's search was repeated with up to twice the starts and other random shakes. Of their 55 forms, 51 kept their energy within 0.05 eV. The other four differed by 0.3 to 0.5 eV (20 to 35% of r²SCAN's mean gap), two each way, so a search can miss a lower form. In cells four times as large, relaxed again in r²SCAN at the lower cutoff and with no new search, 55 formation energies moved by 0.13 eV, and 39 levels by 0.12 (root mean squares; both about 9% of that gap). Those of charged added O, of two holes and of two trapped electrons moved by up to 0.5. At the same structures, 16 r²SCAN levels differed in VASP by 0.04 eV, and 47 formation energies by 0.08 (root mean squares; 3 and 6% of that gap). From each method's conduction edge, 27 two-electron levels of added O, and of N, F or Cl in an O's place, lay on average 0.60 eV higher in r²SCAN than in the RPA with G₀W₀'s edge, and 0.42 higher in HSE06 (20 and 14% of G₀W₀'s gap). DD-PBE0's and HISS's differed from the RPA's by 2 and 4% of it (root mean squares)."}, "lab_check": {"levels": "No energy or level of this defect in an amorphous film was compared with a measurement, so those and their trends with composition are unchecked. We found no sound measured energy of a peroxide of In, Ga or Zn. In crystals, the enthalpies of making Li₂O₂, SrO₂ and BaO₂ from their metals' oxides and O₂ were compared with measured ones, at 298 K and with r²SCAN's harmonic modes. HSE06's were too high by 0.29 eV for each added O (a root mean square; 49% of their size), which misses our bar of 0.2 eV, DD-PBE0's by 49%, HISS's by 41% and r²SCAN's by 27%. HSE06's changes between metals were off by 17% of the measured changes, within our bar of 50%. HSE06's gap of amorphous InGaZnO₄ is 21% under measured ones, and DD-PBE0's and HISS's are 8 to 9% over."}, "density_g/cm³": 6.32, "sites": "14 in 7 cells, each an O that was chosen at random, apart from its cell's others", "of_which_had_their_hops_searched,_and_so_could_settle_lower": 14, "mean_gap_eV": {"r²SCAN": 0.9, "HSE06": 1.97, "DD-PBE0": 2.64, "HISS": 2.86, "HSE06, relaxed": 2.04}, "sites_with_a_form_from_r²SCAN's_search,_by_charge": {"0": 14, "−1": 13, "−2": 14}, "sites_with_both_even_charges,_by_the_stablest_at_the_conduction_edge": {"r²SCAN": {"−2": 14}, "HSE06": {"−2": 14}, "DD-PBE0": {"−2": 14}, "HISS": {"−2": 14}, "HSE06, relaxed": {"−2": 12}}, "the level (0/−2) from the conduction edge, in eV": {"sites": 12, "mean": {"r²SCAN": -0.45, "HSE06": -0.58, "DD-PBE0": -0.88, "HISS": -0.99, "HSE06, relaxed": -0.62}, "standard_deviation": {"r²SCAN": 0.14, "HSE06": 0.14, "DD-PBE0": 0.14, "HISS": 0.14, "HSE06, relaxed": 0.14}, "least": {"r²SCAN": -0.68, "HSE06": -0.81, "DD-PBE0": -1.1, "HISS": -1.21, "HSE06, relaxed": -0.84}, "most": {"r²SCAN": -0.2, "HSE06": -0.38, "DD-PBE0": -0.67, "HISS": -0.81, "HSE06, relaxed": -0.4}}, "the level (0/−1) from the conduction edge, in eV": {"sites": 12, "mean": {"HSE06, relaxed": -0.24}, "standard_deviation": {"HSE06, relaxed": 0.2}, "least": {"HSE06, relaxed": -0.54}, "most": {"HSE06, relaxed": 0.12}}, "the level (−1/−2) from the conduction edge, in eV": {"sites": 12, "mean": {"HSE06, relaxed": -1.02}, "standard_deviation": {"HSE06, relaxed": 0.2}, "least": {"HSE06, relaxed": -1.33}, "most": {"HSE06, relaxed": -0.7}}, "the level (0/−2) over the valence edge, in eV": {"sites": 12, "mean": {"r²SCAN": 0.46, "HSE06": 1.4, "DD-PBE0": 1.77, "HISS": 1.88, "HSE06, relaxed": 1.43}, "standard_deviation": {"r²SCAN": 0.16, "HSE06": 0.14, "DD-PBE0": 0.14, "HISS": 0.16, "HSE06, relaxed": 0.15}, "least": {"r²SCAN": 0.11, "HSE06": 1.08, "DD-PBE0": 1.45, "HISS": 1.55, "HSE06, relaxed": 1.11}, "most": {"r²SCAN": 0.71, "HSE06": 1.6, "DD-PBE0": 1.97, "HISS": 2.13, "HSE06, relaxed": 1.65}}, "the level (0/−1) over the valence edge, in eV": {"sites": 12, "mean": {"HSE06, relaxed": 1.81}, "standard_deviation": {"HSE06, relaxed": 0.22}, "least": {"HSE06, relaxed": 1.47}, "most": {"HSE06, relaxed": 2.2}}, "the level (−1/−2) over the valence edge, in eV": {"sites": 12, "mean": {"HSE06, relaxed": 1.01}, "standard_deviation": {"HSE06, relaxed": 0.19}, "least": {"HSE06, relaxed": 0.74}, "most": {"HSE06, relaxed": 1.32}}, "the correlation energy U, which is the second electron's level less the first's, in eV": {"sites": 12, "mean": {"HSE06, relaxed": -0.76}, "standard_deviation": {"HSE06, relaxed": 0.3}, "least": {"HSE06, relaxed": -1.21}, "most": {"HSE06, relaxed": -0.15}}, "the formation energy at charge 0, in eV": {"sites": 12, "mean": {"r²SCAN": 0.68, "HSE06": 0.86, "DD-PBE0": 0.85, "HISS": 0.76, "HSE06, relaxed": 0.85}, "standard_deviation": {"r²SCAN": 0.14, "HSE06": 0.13, "DD-PBE0": 0.13, "HISS": 0.15, "HSE06, relaxed": 0.14}, "least": {"r²SCAN": 0.47, "HSE06": 0.65, "DD-PBE0": 0.65, "HISS": 0.56, "HSE06, relaxed": 0.63}, "most": {"r²SCAN": 0.86, "HSE06": 1.03, "DD-PBE0": 1.03, "HISS": 1.0, "HSE06, relaxed": 1.03}}, "the formation energy at charge −1, in eV": {"sites": 12, "mean": {"HSE06, relaxed": 0.61}, "standard_deviation": {"HSE06, relaxed": 0.17}, "least": {"HSE06, relaxed": 0.33}, "most": {"HSE06, relaxed": 0.82}}, "the formation energy at charge −2, in eV": {"sites": 12, "mean": {"r²SCAN": -0.22, "HSE06": -0.33, "DD-PBE0": -0.93, "HISS": -1.29, "HSE06, relaxed": -0.41}, "standard_deviation": {"r²SCAN": 0.26, "HSE06": 0.25, "DD-PBE0": 0.25, "HISS": 0.29, "HSE06, relaxed": 0.25}, "least": {"r²SCAN": -0.69, "HSE06": -0.75, "DD-PBE0": -1.34, "HISS": -1.86, "HSE06, relaxed": -0.81}, "most": {"r²SCAN": 0.1, "HSE06": 0.02, "DD-PBE0": -0.58, "HISS": -0.89, "HSE06, relaxed": -0.06}}}